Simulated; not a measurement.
{"material": "amorphous SiO₂/largely crystalline HfO₂ with an oxide layer of 50% Lu and 50% P", "family": "dipole layers between amorphous silica and largely crystalline hafnia", "design": {"dopant": "P", "codopant": "Lu", "share": 50}, "added_cations_1e14_per_cm2": {"Lu": 3.63, "P": 3.63}, "method": "Learned potentials made this structure. NEP89 quenched the two films, and PET-MAD relaxed them, and then, with every mass set to 25 u, melted the middle of the stack at 5000 K, held it at 3200 K for 4.5 ps, cooled it to 1400 K in 9 ps and then to 100 K, and relaxed it. r²SCAN at 500 eV (PAW, Γ point, dipole correction) then relaxed it for up to 12 steps, towards 0.12 eV/Å. Atoms tagged 0 stayed where the potentials put them, and those tagged 2 moved as one body. The undoped stacks' and crystalline oxides' values were calculated beforehand in the DFT code, with the same PAW files. A threshold shift is the vacuum step of a blank, which is the same stack with a layer of HfO₂, less this stack's. In trials with P alone, no chain of bonds joined the silica to the hafnia in 3 of 16 cells. The shift of such a cell is that of two separate faces with the oxide between them, and not of a bonded gate stack.", "check_against_measurements": "This method missed its check: for six elements, differences between mean shifts were 0.32 V off, where 0.25 was allowed and predicting no change gives 0.44. That supports a large change's direction, and not its size. The other quantities are unchecked. No measured shift was compared for Lu. No measured shift was compared for P.", "limits": "There is no silicon channel, gate metal or fixed charge, and the layer was put at the interface by hand. The potentials have no explicit long-range electrostatics. PET-MAD's energies favour large dipoles more than r²SCAN's do, so it probably exaggerates differences between layers. The slab's free faces can set its gap. The melt's height is fixed by an assumed volume for each oxide, which the added thickness mostly repeats.", "note": "This is one small glass. Its step scatters from glass to glass by 0.6 to 1.2 V, depending on the layer, so only the mean of many is a prediction. A state's shares are as the DFT code divides it among the atoms, and another division would give other shares.", "zero_of_the_shifts": "The blank only adds HfO₂ to HfO₂, which should shift nothing, yet its vacuum step lies 0.26 ± 0.05 V from that of the stack with no layer, for an unknown cause. So the zero of these shifts is unsure by about that much, and those from the blank were mostly more negative than the measured ones.", "threshold_shift_of_all_cells_V": {"mean": -0.295, "standard_error": 0.094, "cells": 126, "mean_from_the_stack_with_no_layer": -0.034}, "r2SCAN": {"vacuum_step_hafnia_less_silica_eV": -2.956, "slab_gap_eV": 2.741, "highest_filled_state_shares": {"Si": 0.04, "O": 0.96, "Hf": 0.0, "Lu": 0.0, "P": 0.0}, "lowest_empty_state_shares": {"Si": 0.0, "O": 0.39, "Hf": 0.61, "Lu": 0.0, "P": 0.0}, "threshold_shift_V": 1.172, "largest_force_left_eV_per_angstrom": 0.252, "dopants": {"Lu": {"effective_coordination_number": 4.59, "oxygen_bond_angstrom": 2.175, "share_of_its_oxygens_on_Si": 0.37, "share_of_its_oxygens_on_Hf": 0.47}, "P": {"effective_coordination_number": 3.97, "oxygen_bond_angstrom": 1.536, "share_of_its_oxygens_on_Si": 0.19, "share_of_its_oxygens_on_Hf": 0.56}}, "Si_O_Si_bridges": 43, "oxygens_on_one_Si": 11, "O_O_bonds": 0}, "structure_from_the_learned_potentials": {"cell_angstrom": [10.5, 10.5, 30.0], "elements": "Si Si Si O O Si O Si O O O O O Si O Si O Si O O O Si O O Si O O O O O Si Si Si O Si Si O Si O O O O Si O Si O O O O O Si Si O O O Si Si O O O Si O O Si O O O O O O O O O O Hf O Hf Hf Hf O O Hf O O O O O O Hf Hf O Hf Hf O O Hf Hf O O Hf Hf Hf O O O Hf O Hf O Hf Hf O O O O O Hf O O Hf O O O O O O O O O O Hf O O O O O Hf O O Hf O O O Hf O Lu O P P Lu O O O Lu O O Lu O P O O P O O O O O O", "tags": "011111111000010101011101111100100011001111100111110000000001000010010111211122221121122112212122121221212111221211121122111121211211222121222221111111111111111111111111", "positions_angstrom": [[6.223, 4.49, 6.596], [6.252, 4.44, 9.731], [8.403, 2.438, 10.646], [3.34, 2.601, 12.4], [9.239, 7.284, 12.894], [2.001, 5.251, 10.191], [0.445, 4.847, 9.982], [10.123, 8.083, 13.918], [2.571, 5.868, 11.588], [4.187, 0.811, 5.945], [7.568, 8.087, 6.047], [6.368, 3.982, 8.124], [7.666, 4.291, 5.848], [3.255, 7.356, 11.799], [9.73, 7.758, 7.528], [2.48, 1.822, 13.522], [4.166, 2.169, 8.14], [9.845, 2.531, 13.468], [9.373, 4.705, 7.782], [9.646, 4.048, 13.879], [0.916, 2.072, 13.312], [2.344, 9.163, 13.902], [4.89, 8.663, 6.4], [2.851, 9.097, 15.452], [5.661, 5.867, 15.655], [6.005, 6.008, 9.914], [6.412, 5.734, 14.284], [6.292, 9.149, 10.435], [3.679, 10.112, 8.239], [10.27, 10.38, 7.256], [7.185, 10.178, 9.532], [9.988, 9.17, 8.27], [6.169, 7.696, 6.856], [6.127, 0.39, 8.421], [5.488, 7.676, 9.878], [3.78, 2.802, 10.816], [9.416, 6.224, 5.499], [9.2, 7.764, 5.993], [9.594, 2.756, 9.646], [2.662, 3.75, 10.073], [2.914, 0.167, 13.443], [1.99, 6.477, 9.099], [2.303, 8.085, 9.384], [8.571, 9.499, 8.947], [10.389, 3.931, 8.795], [4.791, 7.462, 11.434], [7.643, 1.029, 10.361], [7.532, 3.821, 10.557], [3.945, 7.91, 9.135], [8.993, 2.197, 12.147], [9.216, 4.729, 6.152], [3.746, 9.859, 6.619], [6.428, 7.874, 8.48], [5.076, 3.48, 5.99], [2.205, 9.547, 6.078], [0.645, 10.102, 5.923], [0.906, 2.618, 6.253], [0.977, 9.071, 8.89], [0.717, 1.18, 5.451], [5.114, 3.623, 10.568], [3.995, 2.358, 6.519], [5.842, 6.102, 6.558], [2.51, 2.918, 6.127], [4.596, 0.791, 8.902], [4.077, 1.227, 10.387], [0.59, 2.769, 7.873], [10.373, 3.712, 5.576], [2.265, 8.38, 10.988], [10.183, 8.895, 5.227], [6.319, 4.698, 16.644], [9.099, 8.802, 14.978], [3.069, 7.854, 13.329], [9.649, 4.686, 22.95], [2.619, 3.877, 18.683], [9.576, 2.842, 20.697], [2.466, 6.715, 18.958], [0.9, 0.551, 23.243], [6.149, 8.46, 24.34], [2.645, 3.213, 24.343], [6.149, 9.934, 22.951], [0.841, 2.129, 17.032], [9.473, 2.106, 17.627], [6.148, 1.961, 22.758], [0.931, 0.534, 21.056], [6.977, 8.573, 18.384], [4.397, 1.916, 24.715], [0.899, 1.922, 24.716], [4.763, 3.508, 20.84], [6.207, 1.998, 20.613], [9.649, 3.215, 24.343], [2.65, 9.936, 22.957], [9.594, 7.071, 20.713], [6.146, 3.212, 24.342], [5.851, 6.383, 18.803], [0.899, 7.17, 24.716], [9.652, 8.464, 24.344], [2.754, 2.35, 17.283], [2.649, 1.964, 22.757], [4.829, 8.712, 20.405], [4.398, 0.55, 23.242], [4.396, 5.798, 23.236], [4.122, 10.385, 19.113], [6.152, 7.21, 22.753], [4.43, 6.039, 21.106], [7.895, 1.917, 24.714], [8.214, 0.05, 15.247], [2.808, 1.465, 19.184], [2.902, 2.688, 20.713], [7.9, 7.167, 24.709], [0.898, 5.803, 23.24], [6.768, 9.393, 20.436], [0.895, 4.364, 24.769], [7.628, 3.443, 20.936], [9.24, 1.447, 19.438], [6.083, 0.423, 19.216], [4.397, 4.358, 24.764], [1.012, 5.088, 19.116], [1.035, 3.423, 20.766], [9.655, 1.966, 22.759], [2.65, 8.462, 24.342], [0.719, 8.495, 20.993], [0.501, 6.796, 14.681], [4.545, 8.365, 17.803], [8.611, 8.711, 20.18], [7.897, 4.359, 24.765], [7.576, 0.561, 21.214], [9.651, 9.936, 22.956], [7.836, 6.024, 21.063], [8.818, 0.148, 17.108], [6.148, 4.683, 22.95], [3.07, 7.488, 20.663], [9.991, 6.64, 18.862], [4.4, 7.165, 24.709], [2.648, 7.213, 22.756], [9.659, 7.216, 22.757], [9.24, 1.58, 14.66], [7.898, 5.798, 23.238], [0.887, 5.953, 21.042], [2.646, 4.686, 22.954], [7.898, 0.548, 23.243], [4.401, 9.606, 24.767], [7.897, 9.608, 24.768], [0.901, 9.612, 24.773], [6.125, 5.089, 20.392], [4.384, 0.936, 21.073], [4.312, 0.28, 15.317], [9.844, 3.845, 18.846], [6.254, 3.318, 17.295], [0.105, 6.506, 16.183], [8.481, 5.692, 14.023], [4.983, 2.605, 16.893], [3.642, 0.428, 17.254], [9.136, 6.137, 16.149], [2.786, 7.325, 16.823], [3.026, 2.084, 15.059], [1.1, 5.522, 16.823], [9.294, 8.688, 17.976], [2.514, 9.416, 19.881], [1.008, 9.774, 20.194], [6.32, 7.223, 16.455], [4.097, 5.999, 15.906], [5.896, 7.613, 17.885], [6.257, 3.536, 18.842], [0.761, 9.176, 13.578], [7.549, 2.592, 16.929], [0.318, 9.856, 18.865], [0.479, 7.878, 16.824], [6.316, 0.023, 15.046]]}, "structure_after_r2SCAN": {"cell_angstrom": [10.5, 10.5, 30.0], "elements": "Si Si Si O O Si O Si O O O O O Si O Si O Si O O O Si O O Si O O O O O Si Si Si O Si Si O Si O O O O Si O Si O O O O O Si Si O O O Si Si O O O Si O O Si O O O O O O O O O O Hf O Hf Hf Hf O O Hf O O O O O O Hf Hf O Hf Hf O O Hf Hf O O Hf Hf Hf O O O Hf O Hf O Hf Hf O O O O O Hf O O Hf O O O O O O O O O O Hf O O O O O Hf O O Hf O O O Hf O Lu O P P Lu O O O Lu O O Lu O P O O P O O O O O O", "tags": "011111111000010101011101111100100011001111100111110000000001000010010111211122221121122112212122121221212111221211121122111121211211222121222221111111111111111111111111", "positions_angstrom": [[6.223, 4.49, 6.596], [6.296, 4.475, 9.713], [8.377, 2.432, 10.662], [3.156, 2.873, 12.157], [9.099, 7.569, 12.271], [2.005, 5.354, 10.098], [0.466, 4.864, 9.966], [9.895, 8.483, 13.276], [2.541, 5.986, 11.515], [4.187, 0.811, 5.945], [7.568, 8.087, 6.047], [6.368, 3.982, 8.124], [7.666, 4.291, 5.848], [3.254, 7.462, 11.756], [9.73, 7.758, 7.528], [2.293, 2.112, 13.262], [4.166, 2.169, 8.14], [9.7, 2.974, 13.322], [9.373, 4.705, 7.782], [9.463, 4.522, 13.216], [0.728, 2.427, 13.147], [2.103, 9.467, 13.524], [4.89, 8.663, 6.4], [2.362, 9.524, 15.144], [5.396, 6.405, 15.307], [6.139, 6.043, 10.01], [6.07, 6.241, 13.903], [6.299, 9.16, 10.438], [3.679, 10.112, 8.239], [10.27, 10.38, 7.256], [7.184, 10.169, 9.508], [9.988, 9.17, 8.27], [6.169, 7.696, 6.856], [6.127, 0.39, 8.421], [5.502, 7.692, 9.875], [3.76, 2.915, 10.633], [9.416, 6.224, 5.499], [9.2, 7.764, 5.993], [9.64, 2.775, 9.758], [2.768, 3.935, 9.818], [2.718, 0.472, 13.125], [1.933, 6.561, 9.009], [2.328, 8.131, 9.314], [8.571, 9.499, 8.947], [10.389, 3.931, 8.795], [4.805, 7.493, 11.441], [7.635, 1.035, 10.335], [7.559, 3.857, 10.59], [3.973, 7.863, 9.109], [8.752, 2.13, 12.271], [9.216, 4.729, 6.152], [3.746, 9.859, 6.619], [6.428, 7.874, 8.48], [5.076, 3.48, 5.99], [2.205, 9.547, 6.078], [0.645, 10.102, 5.923], [0.906, 2.618, 6.253], [0.977, 9.071, 8.89], [0.717, 1.18, 5.451], [5.156, 3.657, 10.531], [3.995, 2.358, 6.519], [5.842, 6.102, 6.558], [2.51, 2.918, 6.127], [4.596, 0.791, 8.902], [4.065, 1.296, 10.365], [0.59, 2.769, 7.873], [10.373, 3.712, 5.576], [2.332, 8.497, 10.895], [10.183, 8.895, 5.227], [6.108, 5.299, 16.316], [8.826, 9.428, 14.059], [2.994, 8.143, 13.223], [9.274, 5.307, 22.573], [2.26, 4.427, 18.349], [9.216, 3.161, 20.131], [2.024, 7.264, 18.52], [0.525, 1.172, 22.866], [5.774, 9.08, 23.962], [2.27, 3.834, 23.965], [5.774, 10.554, 22.573], [0.595, 2.682, 16.632], [9.152, 2.551, 16.971], [5.773, 2.582, 22.38], [0.44, 1.133, 20.632], [6.539, 9.177, 18.023], [4.022, 2.537, 24.338], [0.524, 2.542, 24.338], [4.41, 4.095, 20.478], [5.868, 2.597, 20.233], [9.273, 3.836, 23.965], [2.275, 10.557, 22.579], [9.215, 7.623, 20.321], [5.77, 3.833, 23.964], [5.477, 6.963, 18.434], [0.524, 7.79, 24.338], [9.277, 9.085, 23.967], [2.502, 2.85, 16.913], [2.274, 2.584, 22.379], [4.454, 9.267, 20.028], [4.023, 1.17, 22.864], [4.021, 6.419, 22.858], [3.753, 10.928, 18.814], [5.777, 7.831, 22.376], [4.02, 6.628, 20.725], [7.519, 2.538, 24.336], [7.998, 0.634, 14.508], [2.443, 2.005, 18.827], [2.526, 3.311, 20.282], [7.524, 7.787, 24.332], [0.523, 6.424, 22.862], [6.38, 9.961, 20.091], [0.52, 4.984, 24.391], [7.369, 3.929, 20.539], [8.812, 1.847, 18.797], [5.705, 0.992, 18.889], [4.022, 4.978, 24.386], [0.567, 5.574, 18.697], [0.619, 3.975, 20.352], [9.28, 2.586, 22.381], [2.274, 9.083, 23.965], [0.276, 9.091, 20.633], [0.291, 7.37, 14.252], [4.122, 8.878, 17.378], [8.214, 9.256, 19.813], [7.522, 4.98, 24.387], [7.247, 1.145, 20.84], [9.276, 10.557, 22.578], [7.444, 6.603, 20.705], [8.516, 0.551, 16.415], [5.773, 5.304, 22.573], [2.588, 7.986, 20.247], [9.544, 7.09, 18.501], [4.025, 7.785, 24.331], [2.272, 7.834, 22.378], [9.284, 7.836, 22.379], [9.088, 2.388, 14.745], [7.522, 6.419, 22.86], [0.587, 6.566, 20.645], [2.27, 5.306, 22.576], [7.523, 1.169, 22.865], [4.026, 10.227, 24.39], [7.522, 10.229, 24.39], [0.526, 10.232, 24.395], [5.735, 5.69, 20.017], [4.015, 1.532, 20.72], [4.068, 0.536, 15.024], [9.505, 4.256, 18.365], [5.928, 3.937, 16.977], [-0.391, 6.97, 15.62], [8.011, 5.997, 13.078], [4.592, 3.339, 16.613], [3.427, 0.965, 16.934], [8.734, 6.452, 15.293], [2.334, 7.71, 16.367], [2.857, 2.383, 14.77], [0.618, 6.052, 16.382], [8.843, 9.312, 17.608], [2.131, 9.995, 19.627], [0.606, 10.342, 19.813], [5.998, 7.801, 16.088], [3.83, 6.488, 15.616], [5.493, 8.183, 17.499], [5.938, 4.171, 18.523], [0.622, 9.472, 12.9], [7.14, 3.1, 16.624], [0.004, 10.356, 18.443], [-0.265, 8.331, 16.351], [6.102, 0.578, 14.595]]}, "run_times": ["melt and quench of 2 cells with the learned potential PET-MAD, 64 runs (168 atoms): 2,691 to 5,800 s each on 4 vCPUs (AMD EPYC, Intel Xeon).", "r²SCAN relaxation, 128 runs (168 atoms): 142 to 1,393 s each on 16 vCPUs (AMD EPYC, Intel Xeon).", "HSE06 single point, 4 runs (168 atoms): 432 to 876 s each on 16 vCPUs (AMD EPYC, Intel Xeon)."]}